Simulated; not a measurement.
{"formula": "Ce3Pt4", "space_group": "R-3", "property": "a calculation that gave no result", "of": {"calculation": "small strains"}, "method": {"name": "small strains, for the crystal as relaxed in r²SCAN", "program": "The DFT code for the ground state"}, "notes": ["The remaining notes are on the crystal's structure and ground state.", "r²SCAN leaves the 4f electron of trivalent Ce at the Fermi level, which can make an insulator a metal. A partly filled 4f shell has several states in r²SCAN, and a calculation can end in one that is up to 0.1 eV per atom above the lowest.", "r²SCAN can give a metal moments that are too large, or that the real one lacks, and can choose the wrong order."], "caution": "The crystal's structure or ground state is in some doubt; see the notes after the results.", "structure": {"cell": {"a": 13.697, "c": 5.741}, "sites": [["Ce", "18f", 0.0437, 0.2095, 0.241], ["Pt", "3a", 0, 0, 0], ["Pt", "3b", 0, 0, 0.5], ["Pt", "18f", 0.0565, 0.2776, 0.7212]], "relaxed_in": "r²SCAN", "starting_structure": "a calculated one from the Materials Project"}, "ground_state": {"method": "r²SCAN", "program": "dft", "energy_above_hull_meV_per_atom": 4, "magnetic_order": "ferromagnetic", "kind_of_order_is_decided_in_this_method": false}, "notes_on_the_results": {"notes": ["A strained cell's electrons did not reach self-consistency.", "The remaining notes are on the crystal's structure and ground state.", "The magnetic order is undecided, since the lowest states are too close to rank with confidence."]}, "run_times": {"this_calculation": ["r²SCAN relaxation in a fixed cell for the elastic constants, with its SCF unconverged, 3 runs (14 atoms, 8×8×8 k-mesh, spin-polarised): 3.6 to 7.1 min each on one H100 GPU, summing to 14 min.", "r²SCAN relaxation in a fixed cell for the elastic constants, with its SCF unconverged (14 atoms, 8×8×8 k-mesh, spin-polarised): 42 min on 16 vCPUs (AMD EPYC).", "Together these used 11 vCPU-hours and 14 min of an H100."]}}